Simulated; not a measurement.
{"formula": "UO2(H2AsO4)2·H2O", "space_group": "C2/c", "property": "dielectric response", "method": {"name": "r²SCAN perturbation theory for the field, and r²SCAN+rVV10 finite displacements for the vibrations, at 0 K", "program": "dft", "known_error": "In our tests against measurements, in r²SCAN, electronic permittivities under 5, in transition metals' compounds, were typically 10% off (4 crystals), but no tested crystal was molecular or hydrogen-bonded or had Pa or a heavier actinide."}, "notes": ["Harmonic stretches of bonds to H lie several per cent above the real ones.", "The indices and the reflectance, at normal incidence, hold well below the gap and above the vibrations, and the polarisability is by Clausius and Mossotti's relation. A single permittivity is a mean over directions, and the single index and the reflectance follow from the mean electronic permittivity. The principal indices are listed lowest first, and the birefringence is their spread.", "Tensors have x along a and y in the plane of a and b, and a Born tensor is that of the atom at its site's listed position, with a row for each direction of the field. An element's sites are numbered in the structure's order.", "The listed frequencies are harmonic, at Γ and transverse, with each degenerate set given once. Stability away from Γ wasn't calculated.", "The values leave out spin–orbit coupling.", "The remaining notes are on the crystal's structure and ground state.", "Where empty 5f levels set the gap, that in r²SCAN+rVV10 can be far narrower than a hybrid functional's, and we haven't tested it against measurement.", "With spin–orbit coupling a gap in r²SCAN+rVV10 is usually too narrow, so it needn't be nearer the real one than the gap without."], "caution": "Some of these results are doubtful; see the notes after them.", "structure": {"cell": {"a": 13.091, "b": 8.765, "c": 8.896, "beta": 125.12}, "sites": [["U", "4e", 0, 0.1519, 0.25], ["H", "8f", 0.028, 0.1883, 0.6917], ["H", "8f", 0.0986, 0.399, 0.0815], ["H", "8f", 0.2432, 0.1081, 0.2207], ["As", "8f", 0.1861, 0.4935, 0.94], ["O", "4e", 0, 0.8758, 0.25], ["O", "8f", 0.0541, 0.1546, 0.4853], ["O", "8f", 0.0726, 0.4122, 0.9526], ["O", "8f", 0.1243, 0.364, 0.2859], ["O", "8f", 0.1998, 0.0536, 0.3488], ["O", "8f", 0.2297, 0.3515, 0.8566]], "relaxed_in": "r²SCAN+rVV10", "starting_structure": "a calculated one from the Materials Project"}, "values": {"static_permittivity": null, "electronic_permittivity": 3.03, "ionic_permittivity": null, "refractive_index": 1.74, "principal_refractive_indices": [1.721, 1.741, 1.759], "birefringence": 0.038, "reflectance_below_the_gap": 0.073, "electronic_polarisability_Å3_per_formula_unit": 20.1, "static_permittivity_tensor": null, "electronic_permittivity_tensor": [[3.04, 0, 0.02], [0, 2.96, 0], [0.02, 0, 3.09]], "born_charges_e": [{"site": "U", "mean": 5.24, "tensor": [[5.3, 0, 0.12], [0, 5.19, 0], [0.93, 0, 5.24]]}, {"site": "H1", "mean": 0.61, "tensor": [[0.58, -0.01, -0.09], [0.2, 0.52, -0.15], [-0.21, -0.08, 0.71]]}, {"site": "H2", "mean": 0.76, "tensor": [[0.68, 0.08, -0.76], [0.12, 0.35, -0.37], [-0.45, -0.2, 1.26]]}, {"site": "H3", "mean": 0.77, "tensor": [[1.17, 0.32, -0.72], [-0.1, 0.24, 0.06], [-0.72, -0.25, 0.89]]}, {"site": "As", "mean": 3.58, "tensor": [[3.19, -0.13, 0.75], [0.24, 3.56, -0.21], [-0.03, -0.04, 3.98]]}, {"site": "O1", "mean": -1.13, "tensor": [[-0.91, 0, 0], [0, -1.61, 0], [0.15, 0, -0.89]]}, {"site": "O2", "mean": -1.28, "tensor": [[-0.89, 0.06, 0.52], [-0.03, -0.66, 0.12], [0.54, 0.03, -2.3]]}, {"site": "O3", "mean": -1.39, "tensor": [[-1.61, -0.37, 0.38], [-0.49, -1.1, 0.29], [0.36, 0.19, -1.47]]}, {"site": "O4", "mean": -1.84, "tensor": [[-1.48, -0.76, -0.11], [-0.67, -2.28, -0.52], [-0.13, -0.59, -1.77]]}, {"site": "O5", "mean": -1.87, "tensor": [[-2.26, 0.42, -0.55], [0.57, -1.22, 0.41], [-0.49, 0.55, -2.13]]}, {"site": "O6", "mean": -1.38, "tensor": [[-1.58, 0.22, 0.52], [0.38, -1.21, -0.21], [0.6, -0.11, -1.35]]}], "infrared_active_frequencies_cm-1": [64, 94, 99, 116, 122, 133, 137, 159, 164, 168, 172, 182, 202, 217, 221, 224, 232, 245, 256, 278, 286, 308, 326, 334, 354, 361, 381, 390, 400, 402, 462, 492, 656, 683, 760, 770, 786, 786, 800, 812, 821, 840, 846, 848, 910, 915, 1192, 1197, 1235, 1236, 1562, 2972, 3009, 3084, 3145, 3670, 3747], "permittivity_that_each_adds": null, "other_optical_frequencies_cm-1": [67, 69, 75, 85, 90, 104, 118, 121, 129, 139, 146, 169, 174, 181, 187, 206, 215, 223, 225, 245, 249, 258, 292, 297, 325, 350, 362, 368, 374, 384, 396, 415, 421, 438, 496, 706, 722, 766, 780, 787, 790, 796, 811, 820, 836, 851, 866, 881, 946, 1188, 1198, 1231, 1235, 1561, 2976, 3014, 3089, 3141, 3664, 3747], "highest_polar_longitudinal_frequency_cm-1": 3758}, "ground_state": {"method": "r²SCAN+rVV10", "program": "dft", "energy_above_hull_meV_per_atom": 0, "magnetic_order": "none"}, "notes_on_the_results": {"notes": ["The static permittivity is too unsure to count as a result. It rests on a polar vibration so soft, at 64 cm⁻¹, that a small error in the forces would change it by more than a fifth. As calculated, the static permittivity would be 6.27 along b, and from 7.76 to 21.4 in the plane of a and c, with a mean of 11.8. The polar vibrations' mean frequency, weighted by what each adds and taken over inverse squares, is only roughly 90 cm⁻¹.", "The lowest optical vibration's kinetic energy is 65% O, 17% As and 16% H, and the highest one's 92% H.", "The structure's symmetry forbids piezoelectricity."]}, "run_times": {"this_property": ["r²SCAN+rVV10 finite-difference Γ-point phonons with their ground state (40 atoms, 36 k-points): 64 min on 16 vCPUs (Intel Xeon).", "r²SCAN DFPT permittivity and Born charges with their ground state (40 atoms, 36 k-points, 4×4×4 k-mesh for the field's response in a reduced basis): 7.8 min on 16 vCPUs (Intel Xeon).", "Together these used 19 vCPU-hours."]}}